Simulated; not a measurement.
{"formula": "TbCl2F", "space_group": "C2/c", "property": "effective masses", "method": {"name": "r²SCAN without spin–orbit coupling or phonons, as the bare bands' conductivity masses, averaged over each edge's carriers at 300 K", "program": "Our DFT code and BoltzTraP2 26.3.1", "known_error": "We have no test with 4f electrons in the core, and in our tests against HSE06 with spin–orbit coupling, r²SCAN's mean masses were 8% off for the electrons of 12 semiconductors and 13% off for the holes of nine, which were mostly too light."}, "notes": ["A carrier's mass is the harmonic mean over directions.", "The distance to the next band is the least at one k-point, among the states within 0.1 eV of the edge.", "Real 4f levels, which are left out, can lie within the gap, and then take the place of a band edge.", "Coordinates of k are in the reciprocal axes of the conventional cell.", "The remaining notes are on the crystal's structure and ground state.", "Tb is calculated as trivalent, with its 4f electrons held in the core, so their moment and levels are left out. Its PAW file is pslibrary's, regenerated with an added f projector that was set by agreement with VASP.", "Tb's filled 4f level can really lie above the anions' bands, and narrow the gap greatly.", "The gap in r²SCAN is usually too narrow, unless a real 4f level lies inside it."], "caution": "Some of these results are doubtful; see the notes after them.", "structure": {"cell": {"a": 8.884, "b": 5.808, "c": 6.827, "beta": 109.79}, "sites": [["Tb", "4e", 0, 0.2316, 0.25], ["Cl", "8f", 0.1896, 0.4732, 0.6059], ["F", "4a", 0, 0, 0]], "relaxed_in": "r²SCAN", "starting_structure": "a calculated one from the Materials Project"}, "values": {"electron_mass_mₑ": 2.0, "electron_masses_by_direction_mₑ": {"along b": 1.3, "at 4° from c": 1.9, "at 4° from the normal to the bc plane": 4.5}, "electron_density_of_states_mass_mₑ": 3.5, "effective_density_of_conduction_states_at_300_K_per_cm3": 1.7e+20, "conduction_bottom_at": "near k = (0.37, 0, 0.11)", "distance_to_the_next_conduction_band_eV": 0.06, "hole_mass_mₑ": 2.1, "hole_masses_by_direction_mₑ": {"at 3° from c": 0.81, "along b": 9.6, "at 3° from the normal to the bc plane": 13}, "hole_density_of_states_mass_mₑ": 6.0, "effective_density_of_valence_states_at_300_K_per_cm3": 3.7e+20, "valence_top_at": "near k = (0.67, 0, −0.02)", "distance_to_the_next_valence_band_eV": 0.04}, "ground_state": {"method": "r²SCAN", "program": "our DFT code", "energy_above_hull_meV_per_atom": 2, "magnetic_order_without_4f_moments": "none"}, "notes_on_the_results": {"notes": ["HSE06 puts the conduction bottom at zone-boundary point k = (1, 0, 0), so the electrons' masses may differ from these.", "HSE06 puts the valence top at zone-boundary point k = (1, 0, 0), so the holes' masses may differ from these."]}, "run_times": {"this_property": ["Our DFT code, r²SCAN single point with band energies, 2 runs (8 atoms, 72 k-points): 6 s (bands at 2 k-points) and 14 s (bands at 93 k-points) on 4 vCPUs (AMD EPYC).", "Our DFT code, r²SCAN single point with band energies, 4 runs (8 atoms, 72 k-points): from 6 s (bands at 265 k-points) to 10 s (bands at 281 k-points) on 16 vCPUs (AMD EPYC), summing to 33 s.", "BoltzTraP2, band interpolation and Boltzmann transport (8 atoms, 5 bands, 607 irreducible k-points): 10 s on 4 vCPUs (AMD EPYC).", "Together these used 11 vCPU-minutes."]}}